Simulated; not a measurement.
{"formula": "Ti5Ga2Sb", "space_group": "I4/mcm", "property": "relaxed structure and formation energy", "method": {"name": "r²SCAN", "program": "dft", "known_error": "On alloys and other crystals with few anions or none in our tests, it missed measured formation enthalpies by 0.05 eV per atom and volumes by 1.5% on average. Its competing phases and elements may have used any of our builds. Put on one zero, their energies agreed within 0.13 meV per atom in nine of ten, but about one magnetic run in fifty ended in another state."}, "notes": ["A learned potential took the relaxation's first steps, and DFT finished it. No distortion of lower symmetry was looked for, except any that an order of spins or orbitals brings, so the crystal may be unstable against one.", "The values with spin–orbit coupling rest on a further run, with no atom moved and the spins started along c. All the others leave it out.", "The hull is built from a list of measured and predicted phases of these elements, in the same method. Most of those were relaxed by a learned potential and then loosely by DFT, which in a few left the potential's cell as it was.", "In our tests the cohesive energies of 22 transition metals missed by 0.4 eV per atom on average, and a compound carries its elements' errors in proportion.", "The states at the Fermi level are averaged over about 0.1 eV.", "A label such as Ti1 counts that element's sites, in the structure's order.", "The formation energy is relative to ω-Ti (lower in r²SCAN than its usual form), α-Ga and rhombohedral Sb.", "Our list of phases has no other structure of this formula, so none was compared.", "r²SCAN can give a metal moments that are too large, or that the real one lacks, and can choose the wrong order."], "caution": "Some of these results are doubtful; see the notes after them.", "values": {"formation_energy_eV_per_atom": -0.511, "energy_above_hull_meV_per_atom": 51, "cohesive_energy_eV_per_atom": 4.47, "band_gap_eV": 0.0, "states_at_fermi_level_per_eV_per_atom": 0.78, "unenhanced_sommerfeld_coefficient_mJ_per_K2_per_mol_of_atoms": 1.84, "density_g_per_cm3": 6.04, "volume_Å3_per_atom": 17.2, "magnetic_order": "ferromagnetic", "kind_of_order_is_decided_in_this_method": false, "net_moment_μB_per_formula_unit": 1.93, "formation_energy_with_spin_orbit_eV_per_atom": -0.511, "band_gap_with_spin_orbit_eV": 0.0, "states_at_fermi_level_with_spin_orbit_per_eV_per_atom": 0.78, "dimensions_of_bonding": 3, "is_polar": false, "nearest_neighbours_Å": {"Ga–Ga": 2.64, "Ti–Ga": 2.65, "Ti–Sb": 2.82}, "neighbours": {"Ti1": "4 Ga at 2.65 Å, 2 Sb at 2.95 Å and 8 Ti at 3.12 Å", "Ti2": "3 Ga (1 at 2.65 and 2 at 2.69 Å), 2 Sb at 2.82 Å and 6 Ti at 2.93 to 3.21 Å", "Ga": "1 Ga at 2.64 Å and 8 Ti (4 at 2.65 and 4 at 2.69 Å)", "Sb": "10 Ti (8 at 2.82 and 2 at 2.95 Å)"}, "shortest_distances_of_other_pairs_Å": {"Ga–Sb": 3.97}, "lowest_mixture_of_other_formulas": [{"formula": "Ti5Ga3", "space_group": "I4/mcm", "share_of_atoms": 0.5, "formation_energy_eV_per_atom": -0.507, "structure_is_from": "the Materials Project"}, {"formula": "Ti5GaSb2", "space_group": "I4/mcm", "share_of_atoms": 0.5, "formation_energy_eV_per_atom": -0.617, "structure_is_from": "OQMD"}], "energy_above_that_mixture_meV_per_atom": 51}, "structure": {"cell": {"a": 6.83, "c": 11.797}, "sites": [["Ti", "4c", 0, 0, 0], ["Ti", "16l", 0.16, 0.66, 0.1501], ["Ga", "8h", 0.3636, 0.8636, 0], ["Sb", "4a", 0, 0, 0.25]], "relaxed_in": "r²SCAN", "before_relaxation": {"source": "a calculated one from the Alexandria database", "space_group": "I4/mcm", "cell": {"a": 6.865, "c": 11.704}, "sites": [["Ti", "4c", 0, 0, 0], ["Ti", "16l", 0.1571, 0.6571, 0.1525], ["Ga", "8h", 0.3613, 0.8613, 0], ["Sb", "4a", 0, 0, 0.25]]}}, "notes_on_the_results": {"notes": ["The magnetic order is undecided, since the lowest states are too close to rank with confidence.", "In its magnetic order, a distortion strains the crystal by up to 0.2% and shifts atoms by up to 0.04 Å, which is averaged out in the structure that is given."]}, "run_times": {"relaxation_and_ground_state": ["The learned potential PET-MAD, first guess at the structure, which DFT may not use (16 atoms): 17 s on 4 vCPUs (AMD EPYC).", "r²SCAN single point, 7 runs (16 atoms): from 25 s (32 k-points, spin-polarised) to 3.5 min (5×5×5 k-mesh, spin-polarised, light settings) on 4 vCPUs (Intel Xeon), summing to 8.4 min.", "r²SCAN single point, 62 runs (spin-polarised): from 9 s to 4.2 min (both of those: 16 atoms, 5×5×5 k-mesh, light settings) on 16 vCPUs, summing to 58 min.", "r²SCAN relaxation, 8 runs (spin-polarised): from 25 s (16 atoms, 128 k-points, 7 steps) to 3.2 min (32 atoms, 64 k-points, 10 steps) on 16 vCPUs, summing to 11 min.", "r²SCAN single point, 4 runs (16 atoms, 5×5×5 k-mesh, spin-polarised, light settings): 64 s to 9.9 min each on 16 vCPUs, summing to 22 min.", "r²SCAN single point with band energies (16 atoms, 300 k-points, bands at 148 k-points, spin-polarised): 94 s on 16 vCPUs (Intel Xeon).", "r²SCAN single point with density of states (16 atoms, 75 k-points, 600-point k-mesh for the density of states, spin-polarised): 31 s on 16 vCPUs (Intel Xeon).", "r²SCAN+SOC single point with density of states (16 atoms, 75 k-points, 600-point k-mesh for the density of states): 1.9 min on 16 vCPUs (Intel Xeon).", "Together these used 26 vCPU-hours."]}}